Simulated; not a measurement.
{"formula": "HfFeRuGe", "space_group": "F-43m", "property": "relaxed structure and formation energy", "method": {"name": "r²SCAN", "program": "dft", "known_error": "On alloys and other crystals with few anions or none in our tests, it missed measured formation enthalpies by 0.05 eV per atom and volumes by 1.5% on average. Its competing phases and elements may have used any of our builds. Put on one zero, their energies agreed within 0.13 meV per atom in nine of ten, but about one magnetic run in fifty ended in another state."}, "notes": ["A learned potential took the relaxation's first steps, and DFT finished it. No distortion of lower symmetry was looked for, except any that an order of spins or orbitals brings, so the crystal may be unstable against one.", "The values with spin–orbit coupling rest on a further run, with no atom moved. All the others leave it out.", "The hull is built from a list of measured and predicted phases of these elements, in the same method. Most of those were relaxed by a learned potential and then loosely by DFT, which in a few left the potential's cell as it was.", "In our tests the cohesive energies of 22 transition metals missed by 0.4 eV per atom on average, and a compound carries its elements' errors in proportion.", "Our list of phases has no other structure of this formula, so none was compared.", "r²SCAN puts the magnetic metals Cr, Fe and Co too low in energy beside many of their compounds, so one that has been made can seem unstable, most of all where that element is among its competing phases. In our tests, the formation energies of CoSb, Co₂P, Zr₂Co, HfCo₂, FeGe, FeSi and Cr₃Si lay about 0.1 to 0.2 eV per atom above measured ones, but those of Pt's alloys with Cr or Fe (CrPt₃, FePt, FePt₃ and Fe₃Pt) lay about as far below.", "In an intermetallic compound, boride, carbide or silicide of a transition metal, the gap in r²SCAN can be too wide as well as too narrow."], "caution": "Some of these results are doubtful; see the notes after them.", "values": {"formation_energy_eV_per_atom": -0.384, "energy_above_hull_meV_per_atom": 227, "cohesive_energy_eV_per_atom": 5.69, "band_gap_eV": 0.3, "gap_is_direct": false, "least_direct_gap_eV": 0.35, "density_g_per_cm3": 11.98, "volume_Å3_per_atom": 14.14, "magnetic_order": "none", "formation_energy_with_spin_orbit_eV_per_atom": -0.388, "band_gap_with_spin_orbit_eV": 0.29, "least_direct_gap_with_spin_orbit_eV": 0.35, "dimensions_of_bonding": 3, "is_polar": false, "nearest_neighbours_Å": {"Fe–Ge": 2.64, "Hf–Fe": 2.64, "Hf–Ru": 2.64}, "neighbours": {"Hf": "4 Fe at 2.64 Å, 4 Ru at 2.64 Å and 6 Ge at 3.05 Å", "Fe": "4 Hf at 2.64 Å, 4 Ge at 2.64 Å and 6 Ru at 3.05 Å", "Ru": "4 Hf at 2.64 Å, 4 Ge at 2.64 Å and 6 Fe at 3.05 Å", "Ge": "4 Fe at 2.64 Å, 4 Ru at 2.64 Å and 6 Hf at 3.05 Å"}, "lowest_mixture_of_other_formulas": [{"formula": "HfRuGe", "space_group": "Ima2", "share_of_atoms": 0.75, "formation_energy_eV_per_atom": -0.815, "structure_is_by_analogy": true}, {"formula": "Fe", "share_of_atoms": 0.25}], "energy_above_that_mixture_meV_per_atom": 227}, "structure": {"cell": {"a": 6.094}, "sites": [["Hf", "4a", 0, 0, 0], ["Fe", "4c", 0.25, 0.25, 0.25], ["Ru", "4d", 0.75, 0.75, 0.75], ["Ge", "4b", 0.5, 0.5, 0.5]], "relaxed_in": "r²SCAN", "before_relaxation": {"source": "a calculated one from the Open Quantum Materials Database", "space_group": "F-43m", "cell": {"a": 6.135}, "sites": [["Hf", "4a", 0, 0, 0], ["Fe", "4c", 0.25, 0.25, 0.25], ["Ru", "4d", 0.75, 0.75, 0.75], ["Ge", "4b", 0.5, 0.5, 0.5]]}}, "notes_on_the_results": {"notes": ["With a gap as narrow as this crystal's, r²SCAN can put the wrong valley lowest, as it does in Ge.", "The formation energy is relative to hcp Hf, ferromagnetic bcc Fe, hcp Ru and diamond Ge.", "No lower state came from starting with parallel or opposed spins.", "The band gap is indirect, from Γ to X. The least direct gap lies at Γ."]}, "run_times": {"relaxation_and_ground_state": ["The learned potential PET-OMat, first guess at the structure, which DFT may not use (4 atoms): 13 s on 4 vCPUs (AMD EPYC).", "r²SCAN single point, 9 runs: from 3 s (4 atoms, 6×6×6 k-mesh, light settings) to 33 s (8 atoms, 392 k-points, spin-polarised) on 4 vCPUs (AMD EPYC), summing to 1.7 min.", "r²SCAN relaxation (4 atoms, 7×7×7 k-mesh, 4 steps): 7 s on 4 vCPUs (AMD EPYC).", "r²SCAN relaxation (8 atoms, 256 k-points, spin-polarised, 8 steps): 15 s on 16 vCPUs (AMD EPYC).", "r²SCAN single point (8 atoms, 256 k-points, spin-polarised, light settings): 48 s on 4 vCPUs (AMD EPYC).", "r²SCAN single point with band energies, 3 runs (4 atoms, 7×7×7 k-mesh): from 4 s (bands at 6 k-points) to 7 s (bands at 84 k-points) on 4 vCPUs (AMD EPYC), summing to 16 s.", "r²SCAN+SOC single point with band energies (4 atoms, 6×6×6 k-mesh, bands at 8 k-points): 7 s on 4 vCPUs (AMD EPYC).", "Together these used 17 vCPU-minutes."]}}